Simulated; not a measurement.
{"formula": "C16H16O14U", "space_group": "P-1", "property": "spin–orbit splittings at the band edges", "method": {"name": "r²SCAN with spin–orbit coupling", "program": "dft", "known_error": "In our tests on 11 semiconductors with no atom heavier than tellurium, r²SCAN's split-off energies were typically 5% under the measured ones (in Carrier and Wei, arXiv:cond-mat/0403409), while its gaps are usually too narrow, and its spin splittings have had only one test against measurement (Sakano et al., arXiv:1205.3005)."}, "notes": ["The bands, and so the gap, were made self-consistent with spin–orbit coupling, with no atom moved.", "The crystal has an inversion, which with time reversal keeps every level twofold, so no band's spins are split.", "Coordinates of k are in the reciprocal axes of the conventional cell.", "The remaining notes are on the crystal's structure and ground state.", "The gap in r²SCAN+rVV10 is typically 20 to 30% too narrow, by our tests.", "With spin–orbit coupling a gap in r²SCAN+rVV10 is usually too narrow, so it needn't be nearer the real one than the gap without."], "structure": {"cell": {"a": 5.46, "b": 6.449, "c": 13.662, "alpha": 98.72, "beta": 91.72, "gamma": 113}, "sites": [["U", "1a", 0, 0, 0], ["H", "2i", 0.0936, 0.9594, 0.3322], ["H", "2i", 0.14, 0.6449, 0.2033], ["H", "2i", 0.2379, 0.8076, 0.4126], ["H", "2i", 0.3985, 0.5995, 0.5124], ["H", "2i", 0.4278, 0.8293, 0.1956], ["H", "2i", 0.3936, 0.7396, 1.0043], ["H", "2i", 0.4575, 0.6452, 0.9005], ["H", "2i", 0.4444, 0.6102, 0.2925], ["C", "2i", 0.0145, 0.9455, 0.6319], ["C", "2i", 0.0533, 0.9393, 0.5306], ["C", "2i", 0.0848, 0.8696, 0.7986], ["C", "2i", 0.1154, 0.8324, 0.6898], ["C", "2i", 0.1988, 0.8157, 0.4899], ["C", "2i", 0.2524, 0.7029, 0.6472], ["C", "2i", 0.2945, 0.699, 0.547], ["C", "2i", 0.3336, 0.5616, 0.7057], ["O", "2i", 0.0882, 0.7828, 0.0384], ["O", "2i", 0.1422, 0.2131, 0.1701], ["O", "2i", 0.2532, 0.5272, 0.7877], ["O", "2i", 0.2843, 0.0028, 0.8595], ["O", "2i", 0.3102, 0.7425, 0.2411], ["O", "2i", 0.4621, 0.2748, 0.0322], ["O", "2i", 0.4882, 0.4722, 0.6619]], "relaxed_in": "r²SCAN+rVV10", "starting_structure": "a measured one from the Crystallography Open Database"}, "values": {"r²SCAN_gap_without_the_coupling_eV": 1.69, "r²SCAN_gap_with_the_coupling_eV": 1.5, "valence_top_at": "zone-boundary point k = (0.5, 0, −0.5)", "conduction_bottom_at": "near k = (0.08, 0.42, −0.42)", "valence_spin_splitting_meV": 0, "valence_spin_splitting_coefficient_α_eV_Å": 0, "conduction_spin_splitting_meV": 0, "conduction_spin_splitting_coefficient_α_eV_Å": 0}, "ground_state": {"method": "r²SCAN+rVV10", "program": "dft", "energy_above_hull_meV_per_atom": 121, "magnetic_order": "none"}, "notes_on_the_results": {"notes": ["Without the coupling, the conduction edge at the zone-boundary point k = (0.5, 0, 0) has three levels within 33 meV. With it, the second pair of levels there lies 62 meV higher than the first, and the third 770 meV higher. The closest fit to one threefold level has a split-off energy of 416 meV. That doesn't count as a value, since they may be unrelated f levels of U.", "Without the coupling, the valence edge isn't a threefold level that lies clear of the other bands, so it gets no split-off energy."]}, "run_times": {"this_property": ["r²SCAN single point, 2 runs (47 atoms): 10 s (24 k-points) and 31 s (112 k-points) on 16 vCPUs (AMD EPYC).", "r²SCAN single point with band energies, 2 runs (47 atoms, 24 k-points): 19 s (bands at 39 k-points) and 31 s (bands at 112 k-points) on 16 vCPUs (AMD EPYC).", "r²SCAN+SOC single point with band energies (47 atoms, 24 k-points, with a search for the band edges over many further k-points): 23 min on 16 vCPUs (AMD EPYC).", "Together these used 6.5 vCPU-hours."]}}